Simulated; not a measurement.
{"formula": "C14H8N6Ni2", "space_group": "C2/c", "property": "effective masses", "method": {"name": "r²SCAN+rVV10 without spin–orbit coupling or phonons, as the bare bands' conductivity masses, averaged over each edge's carriers at 300 K", "program": "The DFT code and BoltzTraP2 26.3.1", "known_error": "We have no test on magnets or on bands as narrow as its holes', whose masses depend strongly on the functional, and whose real carriers often hop as small polarons."}, "notes": ["A carrier's mass is the harmonic mean over directions.", "The distance to the next band is the least at one k-point, among the states within 0.1 eV of the edge.", "A density-of-states mass is that of one band with both spins which would hold as many carriers.", "The moments are held in their order, which a real crystal may have lost at 300 K. Another order, even of nearly the same energy, can halve or double a heavy mass.", "Values are capped at 50 mₑ. A heavier mass is only rough, and the interpolation's noise can make it far too light.", "Coordinates of k are in the reciprocal axes of the conventional cell.", "The remaining notes are on the crystal's structure and ground state.", "Without a U, the gap in r²SCAN+rVV10 of a compound with moments on an open d shell can be several times too narrow.", "r²SCAN+rVV10 can choose the wrong magnetic order, or give one to a crystal that really has none."], "caution": "Some of these results are doubtful; see the notes after them.", "structure": {"cell": {"a": 6.464, "b": 16.583, "c": 11.714, "beta": 91.54}, "sites": [["Ni", "4a", 0, 0, 0], ["Ni", "4e", 0, 0.3689, 0.25], ["C", "8f", 0.0458, 0.2919, 0.9006], ["C", "8f", 0.0949, 0.1977, 0.217], ["C", "8f", 0.1235, 0.3676, 0.8758], ["C", "8f", 0.1545, 0.2245, 0.8658], ["C", "8f", 0.1807, 0.0737, 0.5643], ["C", "8f", 0.1951, 0.1272, 0.1844], ["C", "8f", 0.1951, 0.0281, 0.8963], ["N", "8f", 0.169, 0.2711, 0.1902], ["N", "8f", 0.1818, 0.4494, 0.1668], ["N", "8f", 0.2044, 0.3829, 0.3887], ["H", "8f", 0.0435, 0.4218, 0.9011], ["H", "8f", 0.0959, 0.2845, 0.5535], ["H", "8f", 0.0987, 0.1647, 0.8834], ["H", "8f", 0.1357, 0.0688, 0.208]], "relaxed_in": "r²SCAN+rVV10", "starting_structure": "a measured one from the Crystallography Open Database"}, "values": {"electron_mass_mₑ": 2.8, "electron_masses_by_direction_mₑ": {"at 20° from [10−1]": 2.0, "at 12° from [101]": 3.0, "along b": 4.1}, "electron_mass_within_layers_mₑ": 2.4, "electron_density_of_states_mass_mₑ": 2.6, "effective_density_of_conduction_states_at_300_K_per_cm3": 1.1e+20, "conduction_bottom_at": "near k = (0.33, 0.06, 0.42)", "distance_to_the_next_conduction_band_of_its_spin_eV": 0.05, "distance_to_the_conduction_bottom_of_the_other_spin_eV": 0.04, "hole_mass_mₑ": 39, "hole_masses_by_direction_mₑ": {"at 7° from [10−1]": 27, "along b": 36, "at 26° from [101]": "over 50"}, "hole_mass_within_layers_mₑ": 40, "hole_density_of_states_mass_mₑ": 13, "effective_density_of_valence_states_at_300_K_per_cm3": 1.1e+21, "valence_top_at": "near k = (0.34, 1, −0.26)", "distance_to_the_next_valence_band_of_its_spin_eV": 0.0, "distance_to_the_valence_top_of_the_other_spin_eV": 0.08}, "ground_state": {"method": "r²SCAN+rVV10", "program": "dft", "energy_above_hull_meV_per_atom": 227, "magnetic_order": "ferromagnetic", "kind_of_order_is_decided_in_this_method": false}, "notes_on_the_results": {"notes": ["Holes, whose edge lies at a point near k = (0.34, 1, −0.26): 26.9 mₑ at 7° from [10−1], 35.9 along b and 81 at 26° from [101], with a harmonic mean of 38.8. Within the layers the mass runs from 26.9 mₑ at 7° from [10−1] to 81 at 26° from [101], with a harmonic mean of 40.4, or 35.0 with the heavier counted as 50. Their density-of-states mass, that of one band with both spins which would hold as many carriers as all their valleys do, is 12.6 mₑ. At the edge's own wavevector, the next band of its spin lies 0.02 eV lower. Among the states within 0.1 eV of the edge, that vertical distance falls to zero. The other spin's edge lies about 0.08 eV lower.", "HSE06 puts the conduction bottom near k = (0.47, 0, 0.42), so the electrons' masses may differ from these.", "HSE06 puts the valence top at zone-boundary point k = (0, 1, 0), so the holes' masses may differ from these.", "The remaining notes are on the crystal's structure and ground state.", "The magnetic order is undecided, since the lowest states are too close to rank with confidence."]}, "run_times": {"this_property": ["r²SCAN+rVV10 single point with band energies, 6 runs (60 atoms, 72 k-points, spin-polarised): from 30 s (bands at 2 k-points) to 2.4 min (bands at 320 k-points) on 16 vCPUs (AMD EPYC), summing to 8.4 min.", "BoltzTraP2, band interpolation and Boltzmann transport (60 atoms, 20 bands, 284 irreducible k-points): 5 s on 4 vCPUs (Intel Xeon).", "Together these used 2.2 vCPU-hours."]}}